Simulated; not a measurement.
{"material": "amorphous SiO₂/largely crystalline HfO₂ with an oxide layer of 50% Ge and 50% In", "family": "dipole layers between amorphous silica and largely crystalline hafnia", "design": {"dopant": "In", "codopant": "Ge", "share": 50}, "added_cations_1e14_per_cm2": {"Ge": 3.63, "In": 3.63}, "method": "Learned potentials made this structure. NEP89 quenched the two films, and PET-MAD relaxed them, and then, with every mass set to 25 u, melted the middle of the stack at 5000 K, held it at 3200 K for 4.5 ps, cooled it to 1400 K in 9 ps and then to 100 K, and relaxed it. r²SCAN at 500 eV (PAW, Γ point, dipole correction) then relaxed it for up to 12 steps, towards 0.12 eV/Å. Atoms tagged 0 stayed where the potentials put them, and those tagged 2 moved as one body. The undoped stacks' and crystalline oxides' values were calculated beforehand in the DFT code, with the same PAW files. A threshold shift is the vacuum step of a blank, which is the same stack with a layer of HfO₂, less this stack's.", "check_against_measurements": "This method missed its check: for six elements, differences between mean shifts were 0.32 V off, where 0.25 was allowed and predicting no change gives 0.44. That supports a large change's direction, and not its size. The other quantities are unchecked. No measured shift was compared for Ge. No measured shift was compared for In.", "limits": "There is no silicon channel, gate metal or fixed charge, and the layer was put at the interface by hand. The potentials have no explicit long-range electrostatics. PET-MAD's energies favour large dipoles more than r²SCAN's do, so it probably exaggerates differences between layers. The slab's free faces can set its gap. The melt's height is fixed by an assumed volume for each oxide, which the added thickness mostly repeats.", "note": "This is one small glass. Its step scatters from glass to glass by 0.6 to 1.2 V, depending on the layer, so only the mean of many is a prediction. A state's shares are as the DFT code divides it among the atoms, and another division would give other shares.", "zero_of_the_shifts": "The blank only adds HfO₂ to HfO₂, which should shift nothing, yet its vacuum step lies 0.26 ± 0.05 V from that of the stack with no layer, for an unknown cause. So the zero of these shifts is unsure by about that much, and those from the blank were mostly more negative than the measured ones. This layer's mean shift is negative from the blank and positive from the stack with no layer, so the calculation doesn't show which way it moves a threshold.", "threshold_shift_of_all_cells_V": {"mean": -0.031, "standard_error": 0.067, "cells": 126, "mean_from_the_stack_with_no_layer": 0.234}, "r2SCAN": {"vacuum_step_hafnia_less_silica_eV": -1.805, "slab_gap_eV": 3.801, "highest_filled_state_shares": {"O": 0.95, "Si": 0.04, "Hf": 0.0, "In": 0.0, "Ge": 0.0}, "lowest_empty_state_shares": {"O": 0.59, "Si": 0.01, "Hf": 0.11, "In": 0.18, "Ge": 0.11}, "threshold_shift_V": -0.056, "largest_force_left_eV_per_angstrom": 0.106, "dopants": {"Ge": {"effective_coordination_number": 3.92, "oxygen_bond_angstrom": 1.759, "share_of_its_oxygens_on_Si": 0.2, "share_of_its_oxygens_on_Hf": 0.6}, "In": {"effective_coordination_number": 5.03, "oxygen_bond_angstrom": 2.119, "share_of_its_oxygens_on_Si": 0.2, "share_of_its_oxygens_on_Hf": 0.7}}, "Si_O_Si_bridges": 44, "oxygens_on_one_Si": 8, "O_O_bonds": 0}, "structure_from_the_learned_potentials": {"cell_angstrom": [10.5, 10.5, 29.0], "elements": "O O O O Si O Si O O O O O Si O O Si Si Si O Si Si O O O Si O Si O O Si O O O Si O O O O O Si Si O O Si O O O O O Si Si O O O O O O Si Si O Si O O O Si Si O O Si O O Si O Hf Hf O O O O O O O O O O O O Hf O O Hf Hf O O O Hf Hf O O Hf O Hf Hf O Hf Hf Hf Hf O O Hf O Hf O O O O O O O O O O Hf O O O O Hf Hf Hf Hf O O O O Hf O Hf O O Hf O O O O O O O In In Ge Ge Ge In O O O O Ge O In O O O O", "tags": "0100111100100001010001101111000100100000111011001000101111110001101011012121122222111221122212221112111211211122221211112111212221121222222121111111111111111111111111", "positions_angstrom": [[7.958, 3.794, 7.595], [6.267, 8.378, 9.832], [5.118, 6.359, 5.295], [9.864, 5.05, 6.044], [2.935, 9.698, 9.536], [0.589, 2.872, 9.512], [2.577, 3.659, 11.148], [5.985, 9.858, 11.565], [9.252, 0.925, 7.747], [0.346, 1.408, 5.614], [5.192, 2.105, 11.526], [6.62, 9.999, 7.609], [1.799, 3.466, 8.558], [5.679, 4.941, 7.384], [5.818, 0.955, 5.436], [9.039, 6.909, 12.148], [1.825, 1.175, 6.291], [4.549, 9.422, 12.185], [1.164, 7.209, 6.502], [4.845, 2.131, 5.987], [5.746, 4.946, 5.751], [6.143, 3.718, 9.696], [7.108, 1.213, 12.781], [1.703, 10.051, 6.297], [1.026, 1.496, 10.277], [4.402, 5.645, 14.611], [6.598, 6.93, 10.424], [6.437, 4.324, 12.373], [5.318, 7.782, 7.625], [0.31, 5.913, 7.076], [3.46, 8.271, 5.95], [1.905, 2.188, 11.516], [8.858, 8.914, 8.776], [5.643, 9.071, 8.558], [3.349, 9.194, 11.057], [2.117, 8.838, 8.375], [7.311, 4.863, 5.286], [4.976, 3.59, 5.235], [1.847, 2.175, 7.579], [2.095, 8.552, 6.777], [9.074, 7.378, 9.262], [9.431, 7.718, 13.512], [7.734, 0.524, 10.029], [9.296, 1.217, 6.117], [0.944, 4.187, 16.339], [3.026, 3.708, 9.545], [4.357, 10.012, 8.876], [9.771, 6.56, 8.102], [7.743, 6.428, 9.417], [6.4, 3.652, 8.068], [5.002, 7.804, 6.025], [8.697, 2.614, 5.541], [9.737, 7.419, 10.758], [8.28, 0.032, 5.568], [10.254, 0.478, 10.166], [8.686, 9.818, 12.095], [1.446, 4.758, 11.463], [9.032, 0.057, 9.129], [5.452, 1.46, 13.013], [3.974, 4.186, 11.774], [6.719, 10.214, 5.972], [3.318, 1.574, 5.713], [5.481, 2.404, 7.497], [6.558, 4.357, 16.364], [7.388, 0.14, 11.578], [8.514, 4.124, 6.099], [2.18, 0.584, 9.634], [6.064, 8.851, 5.347], [5.47, 3.686, 11.198], [5.346, 6.122, 10.938], [1.253, 4.799, 7.808], [0.61, 4.98, 12.829], [6.224, 2.467, 21.941], [8.712, 6.054, 19.597], [7.689, 2.464, 23.334], [4.38, 5.532, 17.75], [7.64, 1.942, 17.57], [0.971, 5.967, 21.945], [0.972, 9.472, 21.941], [0.974, 2.47, 21.951], [8.947, 9.48, 21.744], [3.735, 7.721, 23.7], [5.948, 7.278, 16.315], [0.483, 3.556, 13.608], [7.14, 5.982, 14.346], [6.542, 4.213, 23.763], [3.698, 9.481, 21.745], [0.957, 0.804, 18.568], [4.82, 4.302, 20.047], [3.734, 4.219, 23.711], [5.111, 7.715, 22.235], [7.694, 5.964, 23.333], [7.094, 6.056, 18.214], [1.297, 7.72, 23.753], [8.95, 2.468, 21.752], [5.105, 0.717, 22.233], [5.583, 6.236, 13.073], [1.789, 6.349, 18.532], [7.672, 0.683, 19.939], [10.356, 0.72, 22.236], [4.827, 0.74, 20.148], [6.028, 4.138, 18.272], [3.604, 9.609, 19.661], [6.547, 7.715, 23.759], [3.471, 5.814, 19.636], [8.749, 0.536, 16.572], [7.694, 9.469, 23.33], [3.473, 2.469, 19.606], [2.371, 0.72, 19.98], [1.986, 9.229, 18.385], [2.444, 5.967, 23.33], [6.221, 9.466, 21.945], [2.442, 2.468, 23.339], [8.981, 4.219, 23.707], [10.045, 4.32, 20.088], [1.29, 0.717, 23.762], [2.121, 2.38, 18.08], [4.927, 2.463, 18.181], [10.0, 7.703, 20.015], [1.405, 6.068, 13.687], [8.981, 0.717, 23.708], [7.548, 9.625, 17.791], [7.51, 4.0, 19.607], [7.856, 5.828, 16.266], [6.538, 0.717, 23.759], [4.801, 9.641, 18.075], [3.732, 0.72, 23.707], [1.293, 4.221, 23.765], [10.359, 7.72, 22.232], [8.702, 2.397, 19.654], [8.817, 9.438, 19.579], [10.358, 4.217, 22.239], [9.507, 5.52, 17.784], [8.948, 5.97, 21.748], [8.986, 7.721, 23.701], [3.701, 5.965, 21.747], [2.443, 9.472, 23.329], [3.699, 2.472, 21.753], [5.106, 4.214, 22.238], [0.312, 7.807, 16.4], [6.222, 5.963, 21.948], [0.735, 4.224, 18.315], [4.423, 7.667, 19.918], [10.152, 2.437, 18.264], [4.371, 0.226, 13.176], [9.578, 5.418, 12.424], [8.347, 9.948, 14.967], [2.275, 4.198, 19.769], [9.984, 10.115, 17.824], [6.998, 3.686, 14.318], [6.154, 8.035, 18.262], [4.409, 6.427, 16.143], [1.65, 7.739, 17.461], [9.392, 9.525, 13.659], [1.128, 7.824, 14.503], [4.732, 8.046, 12.999], [10.004, 1.706, 15.558], [0.608, 9.706, 13.89], [5.468, 2.362, 14.34], [10.4, 3.369, 15.24], [10.201, 0.672, 20.148], [6.144, 0.719, 18.423], [7.412, 7.085, 11.904], [2.967, 7.499, 16.215], [7.513, 7.884, 19.847], [8.831, 4.224, 15.231]]}, "structure_after_r2SCAN": {"cell_angstrom": [10.5, 10.5, 29.0], "elements": "O O O O Si O Si O O O O O Si O O Si Si Si O Si Si O O O Si O Si O O Si O O O Si O O O O O Si Si O O Si O O O O O Si Si O O O O O O Si Si O Si O O O Si Si O O Si O O Si O Hf Hf O O O O O O O O O O O O Hf O O Hf Hf O O O Hf Hf O O Hf O Hf Hf O Hf Hf Hf Hf O O Hf O Hf O O O O O O O O O O Hf O O O O Hf Hf Hf Hf O O O O Hf O Hf O O Hf O O O O O O O In In Ge Ge Ge In O O O O Ge O In O O O O", "tags": "0100111100100001010001101111000100100000111011001000101111110001101011012121122222111221122212221112111211211122221211112111212221121222222121111111111111111111111111", "positions_angstrom": [[7.958, 3.794, 7.595], [6.291, 8.393, 9.825], [5.118, 6.359, 5.295], [9.864, 5.05, 6.044], [2.922, 9.703, 9.518], [0.582, 2.866, 9.503], [2.512, 3.649, 11.185], [5.892, 9.811, 11.57], [9.252, 0.925, 7.747], [0.346, 1.408, 5.614], [5.034, 2.063, 11.458], [6.62, 9.999, 7.609], [1.799, 3.466, 8.558], [5.679, 4.941, 7.384], [5.818, 0.955, 5.436], [8.891, 6.815, 12.108], [1.825, 1.175, 6.291], [4.449, 9.374, 12.167], [1.164, 7.209, 6.502], [4.845, 2.131, 5.987], [5.746, 4.946, 5.751], [6.116, 3.692, 9.684], [6.976, 1.206, 12.718], [1.703, 10.051, 6.297], [0.995, 1.488, 10.275], [4.045, 5.607, 14.506], [6.517, 6.902, 10.37], [6.357, 4.281, 12.296], [5.318, 7.782, 7.625], [0.31, 5.913, 7.076], [3.46, 8.271, 5.95], [1.861, 2.167, 11.53], [8.858, 8.914, 8.776], [5.643, 9.071, 8.558], [3.275, 9.155, 11.025], [2.117, 8.838, 8.375], [7.311, 4.863, 5.286], [4.976, 3.59, 5.235], [1.847, 2.175, 7.579], [2.095, 8.552, 6.777], [9.017, 7.361, 9.242], [9.238, 7.622, 13.486], [7.678, 0.504, 10.011], [9.296, 1.217, 6.117], [0.583, 4.15, 16.333], [2.99, 3.719, 9.589], [4.357, 10.012, 8.876], [9.771, 6.56, 8.102], [7.674, 6.415, 9.358], [6.4, 3.652, 8.068], [5.002, 7.804, 6.025], [8.697, 2.614, 5.541], [9.633, 7.366, 10.759], [8.28, 0.032, 5.568], [10.211, 0.488, 10.176], [8.578, 9.781, 12.068], [1.362, 4.711, 11.536], [9.002, 0.055, 9.127], [5.31, 1.411, 12.944], [3.924, 4.2, 11.799], [6.719, 10.214, 5.972], [3.318, 1.574, 5.713], [5.481, 2.404, 7.497], [6.23, 4.312, 16.309], [7.291, 0.104, 11.547], [8.514, 4.124, 6.099], [2.153, 0.583, 9.624], [6.064, 8.851, 5.347], [5.392, 3.628, 11.147], [5.205, 6.143, 10.813], [1.253, 4.799, 7.808], [0.415, 4.862, 12.843], [5.702, 2.463, 21.885], [8.242, 6.052, 19.546], [7.167, 2.46, 23.277], [3.941, 5.522, 17.656], [7.211, 1.881, 17.514], [0.449, 5.963, 21.888], [0.45, 9.467, 21.884], [0.452, 2.466, 21.894], [8.425, 9.476, 21.687], [3.213, 7.717, 23.643], [5.512, 7.269, 16.238], [0.214, 3.427, 13.592], [6.791, 5.953, 14.307], [6.019, 4.208, 23.707], [3.176, 9.477, 21.688], [0.484, 0.798, 18.517], [4.353, 4.3, 19.978], [3.212, 4.215, 23.654], [4.589, 7.711, 22.178], [7.172, 5.96, 23.276], [6.657, 6.056, 18.146], [0.774, 7.716, 23.696], [8.428, 2.464, 21.695], [4.583, 0.713, 22.177], [5.291, 6.137, 12.969], [1.348, 6.346, 18.489], [7.17, 0.663, 19.884], [9.833, 0.716, 22.179], [4.342, 0.733, 20.082], [5.566, 4.138, 18.176], [3.123, 9.598, 19.603], [6.025, 7.711, 23.703], [3.018, 5.803, 19.574], [8.302, 0.467, 16.492], [7.172, 9.464, 23.273], [3.006, 2.458, 19.539], [1.889, 0.705, 19.926], [1.528, 9.208, 18.319], [1.922, 5.963, 23.273], [5.699, 9.462, 21.888], [1.92, 2.464, 23.282], [8.459, 4.215, 23.65], [9.552, 4.324, 20.046], [0.768, 0.713, 23.706], [1.668, 2.358, 18.039], [4.477, 2.458, 18.117], [9.52, 7.701, 19.961], [1.141, 5.921, 13.788], [8.459, 0.712, 23.652], [7.086, 9.595, 17.719], [7.027, 3.975, 19.524], [7.485, 5.822, 16.228], [6.016, 0.713, 23.702], [4.332, 9.625, 18.025], [3.21, 0.716, 23.65], [0.771, 4.217, 23.708], [9.837, 7.716, 22.175], [8.213, 2.372, 19.583], [8.324, 9.429, 19.522], [9.836, 4.212, 22.182], [9.08, 5.526, 17.749], [8.426, 5.966, 21.691], [8.464, 7.717, 23.644], [3.179, 5.961, 21.691], [1.921, 9.468, 23.272], [3.177, 2.468, 21.696], [4.584, 4.209, 22.182], [-0.132, 7.76, 16.336], [5.7, 5.959, 21.891], [0.282, 4.216, 18.291], [3.943, 7.659, 19.876], [9.7, 2.449, 18.236], [4.247, 0.178, 13.141], [9.414, 5.317, 12.358], [8.04, 9.826, 14.892], [1.813, 4.191, 19.726], [9.52, 10.099, 17.775], [6.781, 3.667, 14.267], [5.679, 8.014, 18.183], [3.994, 6.402, 16.031], [1.193, 7.718, 17.407], [9.177, 9.428, 13.656], [0.862, 7.72, 14.501], [4.589, 7.994, 12.975], [9.578, 1.684, 15.552], [0.379, 9.63, 13.944], [5.289, 2.316, 14.266], [10.078, 3.321, 15.215], [9.706, 0.666, 20.089], [5.671, 0.703, 18.347], [7.277, 6.991, 11.863], [2.528, 7.466, 16.135], [7.023, 7.88, 19.789], [8.557, 4.256, 15.189]]}, "run_times": ["melt and quench of 2 cells with the learned potential PET-MAD, 64 runs (166 atoms): 2,093 to 8,731 s each on 4 vCPUs (AMD EPYC, Intel Xeon).", "r²SCAN relaxation, 128 runs (166 atoms): 123 to 1,197 s each on 16 vCPUs (AMD EPYC, Intel Xeon).", "HSE06 single point, 4 runs (166 atoms): 577 to 977 s each on 16 vCPUs (AMD EPYC, Intel Xeon)."]}